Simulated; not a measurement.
{"formula": "Mg8Ag", "space_group": "I4/mmm", "property": "orbital make-up of the electronic states", "method": {"name": "r²SCAN, with Löwdin's projections of the states", "program": "our DFT code", "known_error": "In our tests on 61 crystals, our DFT code and VASP agreed within 0.05 eV on a centre and 1 point on a share nine times in ten, but another choice of orbitals often changes a share by 10 to 60% of itself, and typically moves a centre by 0.1 eV, or by 0.3 for an early metal's d and 0.7 for a metal's p."}, "notes": ["Our DFT code projects the states on free atoms' orbitals, made orthogonal by Löwdin's method, and our own script averages over energy, so counts and shares are approximate.", "A shell's centre is the mean energy of the middle 80% of its filled states, over all its element's atoms, and its marks are the means around their 10% and 90% points. Its count includes its share of the bonds, so a formally empty shell has one too.", "Energies are from the Fermi level, and states are counted down to −12 eV. A shell may have gaps between its marks, so its centre is a mean and needn't be a level. Weight in a distant band can pull a mark far out, and the centre too.", "Densities of states are of both spins, and are converged to about 5%, except beside narrow peaks and in dips. Those at the Fermi level are averaged over about 0.1 eV, so beside a steep edge they take in its tail."], "caution": "Some of these results are doubtful; see the notes after them.", "values": {"filled_shells": {"Ag 4d": {"electrons_per_atom": 9.9, "centre_eV": -5.28, "lower_mark_eV": -5.6, "upper_mark_eV": -4.8}}, "states_at_the_fermi_level_per_eV_per_atom": 0.38, "mean_states_per_eV_per_atom_in_ranges_from_the_fermi_level": {"−1.5 to 0 eV": 0.35, "−0.3 to 0 eV": 0.36, "0 to 0.3 eV": 0.38, "0 to 1.5 eV": 0.4}, "shares_at_the_fermi_level_percent": {"Ag 4d": 1, "the rest": 99}, "states_at_the_fermi_level_per_eV_per_atom_of_its_element": {"Ag 4d": 0.036}}, "structure": {"cell": {"a": 9.779, "c": 4.021}, "sites": [["Mg", "8h", 0.3403, 0.3403, 0], ["Mg", "8i", 0.3312, 0, 0], ["Ag", "2a", 0, 0, 0]], "relaxed_in": "r²SCAN", "starting_structure": "a calculated one from the Alexandria database"}, "ground_state": {"method": "r²SCAN", "program": "our DFT code", "energy_above_hull_meV_per_atom": 45, "magnetic_order": "none"}, "notes_on_the_results": {"notes": ["Within 1.5 eV of the Fermi level the density of states, per eV and atom and averaged over about 0.1 eV, is highest (0.48) at +1.35 eV. Within 1.5 eV of the Fermi level it is lowest (0.32) at −0.85 eV.", "The rest of the states lies in shells that aren't named, such as most elements' outer s, or in no orbital, as between the atoms. At the Fermi level it is so large that the named shells are a poor description. Most metals' empty p shells aren't projected on, so their neighbours' counts and shares take in part of that weight.", "The remaining notes are on the crystal's structure and ground state.", "The crystal's relaxation moved far from the starting structure."]}, "run_times": {"this_property": ["Our DFT code, r²SCAN single point with density of states (9 atoms, 10×10×10 k-mesh, 18×18×18 k-mesh for the density of states): 21 s on 16 vCPUs (AMD EPYC)."]}}